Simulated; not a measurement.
{"formula": "BiP5", "space_group": "P2_1/m", "property": "Bader charges", "method": {"name": "r²SCAN, with Bader's analysis of the density", "program": "our DFT code", "known_error": "In our tests on over 100 crystals, our DFT code's and VASP's mean charges of an element differed by 0.01 e in the median, and by about 0.3 e at most, in perchlorates, where our DFT code's match a calculation with all the electrons."}, "notes": ["Sites are numbered by element in the order of the structure's list, and are given only where an element's atoms differ by 0.05 e or more.", "A Bader charge is not an oxidation state: in a salt it's usually smaller, and in an alloy it also counts how the atoms share the space.", "Our own script averages the atoms' charges, and gives any maximum of the density on a bond between two like atoms of a non-metal or metalloid to those atoms.", "Electrons between the atoms, as in an electride, count as an atom's unless the density has a maximum there.", "The values leave out spin–orbit coupling."], "caution": "The crystal's structure or ground state is in some doubt; see the notes after the results.", "values": {"mean_charges_e": {"Bi": 0.98, "P": -0.2}, "charges_of_unlike_sites_e": {"P1": -0.28, "P2": -0.29, "P3": -0.07}, "mean_basin_volumes_Å3": {"Bi": 25.6, "P": 21.5}}, "structure": {"cell": {"a": 5.068, "b": 9.592, "c": 5.591, "beta": 101.73}, "sites": [["Bi", "2e", 0.0215, 0.25, 0.4153], ["P", "2e", 0.3221, 0.25, 0.8982], ["P", "4f", 0.2961, 0.5193, 0.4002], ["P", "4f", 0.37, 0.585, 0.0455]], "relaxed_in": "r²SCAN", "starting_structure": "a calculated one from the Open Quantum Materials Database"}, "ground_state": {"method": "r²SCAN", "program": "our DFT code", "energy_above_hull_meV_per_atom": 55, "magnetic_order": "none"}, "notes_on_the_results": {"notes": ["The remaining notes are on the crystal's structure and ground state.", "The ground state's bands, in r²SCAN, touch or overlap only slightly, and that functional can close a real gap.", "Spin–orbit coupling takes the ground state's density of states at the Fermi level from 0.03 to 0.08 per eV per atom. The coupling's change in the states at the Fermi level is only rough, above all near a band's edge, since its tetrahedra aren't corrected for the bands' curvature."]}, "run_times": {"this_property": ["Our DFT code, r²SCAN single point with Bader charges (12 atoms, 336 k-points): 11 s on 16 vCPUs (AMD EPYC)."]}}